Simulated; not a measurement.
{"formula": "Pr3Si6N11", "space_group": "P4bm", "property": "infrared spectrum", "method": {"name": "r²SCAN, from the harmonic vibrations at Γ and the Born charges", "program": "our DFT code", "known_error": "In our tests of r²SCAN on 200 measured infrared and Raman lines of 41 crystals, half of the frequencies were within 1.6% and nine in ten within 7%, soft ones worst, but no intensity was compared with a measurement; none of those tests used our PAW files with 4f in the core."}, "notes": ["By symmetry, the optical modes are 12B1 + 16B2, seen in Raman spectra alone; 16A1 + 30E, seen in both Raman and infrared spectra; and 13A2, seen in neither.", "Only a few kinds of bond are examined in naming a mode's motion, so it may also stretch others.", "The lines are at their harmonic, transverse frequencies. Stability away from Γ wasn't calculated. Intensities are areas, averaged over directions and for a mole of the formula as it's written. A relative one has the largest as 100, and is null where symmetry forbids the line. Brackets give the direction of the field that is absorbed. Only the main shares of the kinetic energy are given.", "The remaining notes are on the crystal's structure and ground state.", "Pr is calculated as trivalent, with its 4f electrons held in the core, so their moment and levels are left out. Its PAW file is pslibrary's, regenerated with an added f projector that was set by agreement with VASP.", "The gap in r²SCAN is usually too narrow, but the 4f levels that are left out, above all Pr's and Tb's, can really lie inside a wide gap, and make the real one narrower still."], "values": {"infrared_active_lines": 46, "strongest_line_cm-1": 842, "its_intensity_km_per_mol": 4236, "total_intensity_km_per_mol": 26437, "highest_polar_longitudinal_frequency_cm-1": 1181, "lines": [{"frequency_cm-1": 81, "symmetry": "E (⊥ c)", "relative_intensity": 0, "raman_active": true, "kinetic_energy": "Pr 90%"}, {"frequency_cm-1": 89, "symmetry": "B2", "relative_intensity": null, "raman_active": true, "kinetic_energy": "Pr 95%"}, {"frequency_cm-1": 108, "symmetry": "A1 (∥ c)", "relative_intensity": 0, "raman_active": true, "kinetic_energy": "Pr 92%"}, {"frequency_cm-1": 111, "symmetry": "B1", "relative_intensity": null, "raman_active": true, "kinetic_energy": "Pr 86%"}, {"frequency_cm-1": 117, "symmetry": "E (⊥ c)", "relative_intensity": 2, "raman_active": true, "kinetic_energy": "Pr 90%"}, {"frequency_cm-1": 119, "symmetry": "A2", "relative_intensity": null, "raman_active": false, "kinetic_energy": "Pr 92%"}, {"frequency_cm-1": 134, "symmetry": "A2", "relative_intensity": null, "raman_active": false, "kinetic_energy": "Pr 96%"}, {"frequency_cm-1": 147, "symmetry": "A1 (∥ c)", "relative_intensity": 0, "raman_active": true, "kinetic_energy": "Pr 90%"}, {"frequency_cm-1": 158, "symmetry": "E (⊥ c)", "relative_intensity": 1, "raman_active": true, "kinetic_energy": "Pr 91%"}, {"frequency_cm-1": 166, "symmetry": "E (⊥ c)", "relative_intensity": 6, "raman_active": true, "kinetic_energy": "Pr 67%, N 18%, Si 15%"}, {"frequency_cm-1": 183, "symmetry": "B2", "relative_intensity": null, "raman_active": true, "kinetic_energy": "Pr 96%"}, {"frequency_cm-1": 183, "symmetry": "A1 (∥ c)", "relative_intensity": 9, "raman_active": true, "kinetic_energy": "Pr 46%, Si 29%, N 25%"}, {"frequency_cm-1": 198, "symmetry": "B1", "relative_intensity": null, "raman_active": true, "kinetic_energy": "N 80%"}, {"frequency_cm-1": 199, "symmetry": "E (⊥ c)", "relative_intensity": 5, "raman_active": true, "kinetic_energy": "Pr 52%, N 24%, Si 24%"}, {"frequency_cm-1": 203, "symmetry": "E (⊥ c)", "relative_intensity": 20, "raman_active": true, "kinetic_energy": "N 38%, Si 36%, Pr 26%"}, {"frequency_cm-1": 214, "symmetry": "B2", "relative_intensity": null, "raman_active": true, "kinetic_energy": "Si 49%, N 49%"}, {"frequency_cm-1": 218, "symmetry": "A1 (∥ c)", "relative_intensity": 0, "raman_active": true, "kinetic_energy": "N 58%, Si 34%"}, {"frequency_cm-1": 238, "symmetry": "B1", "relative_intensity": null, "raman_active": true, "kinetic_energy": "N 55%, Si 40%"}, {"frequency_cm-1": 241, "symmetry": "A2", "relative_intensity": null, "raman_active": false, "kinetic_energy": "N 59%, Si 38%"}, {"frequency_cm-1": 247, "symmetry": "E (⊥ c)", "relative_intensity": 0, "raman_active": true, "kinetic_energy": "N 52%, Si 37%"}, {"frequency_cm-1": 261, "symmetry": "B2", "relative_intensity": null, "raman_active": true, "kinetic_energy": "N 84%"}, {"frequency_cm-1": 273, "symmetry": "E (⊥ c)", "relative_intensity": 2, "raman_active": true, "kinetic_energy": "N 73%, Si 21%"}, {"frequency_cm-1": 286, "symmetry": "A1 (∥ c)", "relative_intensity": 1, "raman_active": true, "kinetic_energy": "N 79%, Si 18%"}, {"frequency_cm-1": 291, "symmetry": "B2", "relative_intensity": null, "raman_active": true, "kinetic_energy": "N 83%, Si 17%"}, {"frequency_cm-1": 295, "symmetry": "B1", "relative_intensity": null, "raman_active": true, "kinetic_energy": "N 67%, Si 33%"}, {"frequency_cm-1": 303, "symmetry": "A2", "relative_intensity": null, "raman_active": false, "kinetic_energy": "N 58%, Si 35%"}, {"frequency_cm-1": 305, "symmetry": "E (⊥ c)", "relative_intensity": 3, "raman_active": true, "kinetic_energy": "N 67%, Si 32%"}, {"frequency_cm-1": 317, "symmetry": "E (⊥ c)", "relative_intensity": 2, "raman_active": true, "kinetic_energy": "N 59%, Si 40%"}, {"frequency_cm-1": 336, "symmetry": "A2", "relative_intensity": null, "raman_active": false, "kinetic_energy": "Si 66%, N 33%"}, {"frequency_cm-1": 354, "symmetry": "B2", "relative_intensity": null, "raman_active": true, "kinetic_energy": "N 61%, Si 37%"}, {"frequency_cm-1": 365, "symmetry": "E (⊥ c)", "relative_intensity": 0, "raman_active": true, "kinetic_energy": "N 59%, Si 39%"}, {"frequency_cm-1": 402, "symmetry": "B2", "relative_intensity": null, "raman_active": true, "kinetic_energy": "N 71%, Si 29%"}, {"frequency_cm-1": 404, "symmetry": "E (⊥ c)", "relative_intensity": 13, "raman_active": true, "kinetic_energy": "N 87%"}, {"frequency_cm-1": 408, "symmetry": "A2", "relative_intensity": null, "raman_active": false, "kinetic_energy": "N 56%, Si 44%"}, {"frequency_cm-1": 410, "symmetry": "A1 (∥ c)", "relative_intensity": 0, "raman_active": true, "kinetic_energy": "N 91%"}, {"frequency_cm-1": 421, "symmetry": "B1", "relative_intensity": null, "raman_active": true, "kinetic_energy": "N 52%, Si 48%"}, {"frequency_cm-1": 424, "symmetry": "E (⊥ c)", "relative_intensity": 16, "raman_active": true, "kinetic_energy": "N 70%, Si 29%"}, {"frequency_cm-1": 438, "symmetry": "B1", "relative_intensity": null, "raman_active": true, "kinetic_energy": "Si 83%, N 16%"}, {"frequency_cm-1": 446, "symmetry": "E (⊥ c)", "relative_intensity": 9, "raman_active": true, "kinetic_energy": "N 61%, Si 38%"}, {"frequency_cm-1": 449, "symmetry": "A2", "relative_intensity": null, "raman_active": false, "kinetic_energy": "N 52%, Si 48%"}, {"frequency_cm-1": 450, "symmetry": "A1 (∥ c)", "relative_intensity": 24, "raman_active": true, "kinetic_energy": "N 69%, Si 30%"}, {"frequency_cm-1": 473, "symmetry": "A1 (∥ c)", "relative_intensity": 0, "raman_active": true, "kinetic_energy": "N 59%, Si 40%"}, {"frequency_cm-1": 476, "symmetry": "E (⊥ c)", "relative_intensity": 26, "raman_active": true, "kinetic_energy": "Si 50%, N 49%"}, {"frequency_cm-1": 491, "symmetry": "B2", "relative_intensity": null, "raman_active": true, "kinetic_energy": "N 91%"}, {"frequency_cm-1": 493, "symmetry": "E (⊥ c)", "relative_intensity": 11, "raman_active": true, "kinetic_energy": "N 64%, Si 35%"}, {"frequency_cm-1": 496, "symmetry": "B1", "relative_intensity": null, "raman_active": true, "kinetic_energy": "N 94%"}, {"frequency_cm-1": 511, "symmetry": "B2", "relative_intensity": null, "raman_active": true, "kinetic_energy": "N 55%, Si 45%"}, {"frequency_cm-1": 521, "symmetry": "E (⊥ c)", "relative_intensity": 15, "raman_active": true, "kinetic_energy": "N 55%, Si 44%"}, {"frequency_cm-1": 546, "symmetry": "A1 (∥ c)", "relative_intensity": 14, "raman_active": true, "kinetic_energy": "N 51%, Si 48%"}, {"frequency_cm-1": 552, "symmetry": "E (⊥ c)", "relative_intensity": 1, "raman_active": true, "kinetic_energy": "N 75%, Si 25%"}, {"frequency_cm-1": 556, "symmetry": "B2", "relative_intensity": null, "raman_active": true, "kinetic_energy": "Si 63%, N 37%"}, {"frequency_cm-1": 568, "symmetry": "A2", "relative_intensity": null, "raman_active": false, "kinetic_energy": "N 65%, Si 35%"}, {"frequency_cm-1": 570, "symmetry": "A1 (∥ c)", "relative_intensity": 1, "raman_active": true, "kinetic_energy": "N 75%, Si 25%"}, {"frequency_cm-1": 575, "symmetry": "E (⊥ c)", "relative_intensity": 3, "raman_active": true, "kinetic_energy": "Si 59%, N 40%"}, {"frequency_cm-1": 602, "symmetry": "A2", "relative_intensity": null, "raman_active": false, "kinetic_energy": "N 79%, Si 21%"}, {"frequency_cm-1": 629, "symmetry": "E (⊥ c)", "relative_intensity": 9, "raman_active": true, "kinetic_energy": "Si 54%, N 46%"}, {"frequency_cm-1": 646, "symmetry": "A1 (∥ c)", "relative_intensity": 18, "raman_active": true, "kinetic_energy": "Si 50%, N 50%"}, {"frequency_cm-1": 648, "symmetry": "B2", "relative_intensity": null, "raman_active": true, "kinetic_energy": "Si 76%, N 23%"}, {"frequency_cm-1": 652, "symmetry": "B1", "relative_intensity": null, "raman_active": true, "kinetic_energy": "Si 72%, N 28%", "motion": "stretches Si–N"}, {"frequency_cm-1": 654, "symmetry": "E (⊥ c)", "relative_intensity": 13, "raman_active": true, "kinetic_energy": "N 51%, Si 49%"}, {"frequency_cm-1": 679, "symmetry": "A1 (∥ c)", "relative_intensity": 4, "raman_active": true, "kinetic_energy": "Si 81%, N 18%"}, {"frequency_cm-1": 694, "symmetry": "B1", "relative_intensity": null, "raman_active": true, "kinetic_energy": "N 55%, Si 45%", "motion": "stretches Si–N"}, {"frequency_cm-1": 711, "symmetry": "E (⊥ c)", "relative_intensity": 7, "raman_active": true, "kinetic_energy": "Si 53%, N 47%", "motion": "stretches Si–N"}, {"frequency_cm-1": 714, "symmetry": "E (⊥ c)", "relative_intensity": 23, "raman_active": true, "kinetic_energy": "N 50%, Si 50%", "motion": "stretches Si–N"}, {"frequency_cm-1": 715, "symmetry": "B2", "relative_intensity": null, "raman_active": true, "kinetic_energy": "Si 60%, N 40%", "motion": "stretches Si–N"}, {"frequency_cm-1": 732, "symmetry": "A2", "relative_intensity": null, "raman_active": false, "kinetic_energy": "N 52%, Si 47%", "motion": "stretches Si–N"}, {"frequency_cm-1": 755, "symmetry": "B2", "relative_intensity": null, "raman_active": true, "kinetic_energy": "N 52%, Si 48%", "motion": "stretches Si–N"}, {"frequency_cm-1": 760, "symmetry": "A1 (∥ c)", "relative_intensity": 43, "raman_active": true, "kinetic_energy": "Si 50%, N 50%", "motion": "stretches Si–N"}, {"frequency_cm-1": 828, "symmetry": "B1", "relative_intensity": null, "raman_active": true, "kinetic_energy": "N 72%, Si 28%", "motion": "stretches Si–N"}, {"frequency_cm-1": 842, "symmetry": "E (⊥ c)", "relative_intensity": 100, "raman_active": true, "kinetic_energy": "N 77%, Si 23%", "motion": "stretches Si–N"}, {"frequency_cm-1": 852, "symmetry": "A1 (∥ c)", "relative_intensity": 63, "raman_active": true, "kinetic_energy": "N 82%, Si 18%", "motion": "stretches Si–N"}, {"frequency_cm-1": 860, "symmetry": "B2", "relative_intensity": null, "raman_active": true, "kinetic_energy": "N 82%, Si 18%", "motion": "stretches Si–N"}, {"frequency_cm-1": 861, "symmetry": "E (⊥ c)", "relative_intensity": 13, "raman_active": true, "kinetic_energy": "N 83%, Si 17%", "motion": "stretches Si–N"}, {"frequency_cm-1": 890, "symmetry": "A2", "relative_intensity": null, "raman_active": false, "kinetic_energy": "N 84%, Si 16%", "motion": "stretches Si–N"}, {"frequency_cm-1": 920, "symmetry": "B1", "relative_intensity": null, "raman_active": true, "kinetic_energy": "N 83%, Si 17%", "motion": "stretches Si–N"}, {"frequency_cm-1": 927, "symmetry": "E (⊥ c)", "relative_intensity": 30, "raman_active": true, "kinetic_energy": "N 82%, Si 18%", "motion": "stretches Si–N"}, {"frequency_cm-1": 937, "symmetry": "E (⊥ c)", "relative_intensity": 10, "raman_active": true, "kinetic_energy": "N 86%", "motion": "stretches Si–N"}, {"frequency_cm-1": 939, "symmetry": "A2", "relative_intensity": null, "raman_active": false, "kinetic_energy": "N 79%, Si 21%", "motion": "stretches Si–N"}, {"frequency_cm-1": 945, "symmetry": "A1 (∥ c)", "relative_intensity": 4, "raman_active": true, "kinetic_energy": "N 82%, Si 18%", "motion": "stretches Si–N"}, {"frequency_cm-1": 958, "symmetry": "B2", "relative_intensity": null, "raman_active": true, "kinetic_energy": "N 85%, Si 15%", "motion": "stretches Si–N"}, {"frequency_cm-1": 965, "symmetry": "A2", "relative_intensity": null, "raman_active": false, "kinetic_energy": "N 75%, Si 24%", "motion": "stretches Si–N"}, {"frequency_cm-1": 978, "symmetry": "A1 (∥ c)", "relative_intensity": 19, "raman_active": true, "kinetic_energy": "N 82%, Si 18%", "motion": "stretches Si–N"}, {"frequency_cm-1": 995, "symmetry": "E (⊥ c)", "relative_intensity": 42, "raman_active": true, "kinetic_energy": "N 86%", "motion": "stretches Si–N"}, {"frequency_cm-1": 1004, "symmetry": "B1", "relative_intensity": null, "raman_active": true, "kinetic_energy": "N 91%", "motion": "stretches Si–N"}, {"frequency_cm-1": 1016, "symmetry": "E (⊥ c)", "relative_intensity": 9, "raman_active": true, "kinetic_energy": "N 82%, Si 18%", "motion": "stretches Si–N"}, {"frequency_cm-1": 1047, "symmetry": "B2", "relative_intensity": null, "raman_active": true, "kinetic_energy": "N 82%, Si 17%", "motion": "stretches Si–N"}, {"frequency_cm-1": 1162, "symmetry": "E (⊥ c)", "relative_intensity": 31, "raman_active": true, "kinetic_energy": "N 83%, Si 17%", "motion": "stretches Si–N"}]}, "structure": {"cell": {"a": 10.131, "c": 4.861}, "sites": [["Pr", "2a", 0, 0, 0], ["Pr", "4c", 0.1817, 0.6817, 0.0173], ["Si", "4c", 0.383, 0.883, 0.0502], ["Si", "8d", 0.0788, 0.2093, 0.5404], ["N", "2b", 0.5, 0, 0.0774], ["N", "4c", 0.3464, 0.8464, 0.7046], ["N", "8d", 0.0754, 0.2312, 0.188], ["N", "8d", 0.0797, 0.8211, 0.6489]], "relaxed_in": "r²SCAN", "starting_structure": "a measured one from the Crystallography Open Database"}, "ground_state": {"method": "r²SCAN", "program": "our DFT code", "energy_above_hull_meV_per_atom": 0, "magnetic_order_without_4f_moments": "none"}, "notes_on_the_results": {"notes": ["The Born charges, as means over directions and each element's atoms, are 3.81 for Pr, 3.23 for Si and −2.80 for N. A line's dipole needn't follow from the mean Born charges, since their principal values run from 2.48 to 4.00 for Si and from −4.53 to −1.27 for N."]}, "run_times": {"this_property": ["Our DFT code, r²SCAN DFPT Γ-point phonons, permittivity and Born charges with their ground state (40 atoms, 24 k-points, 96-point k-mesh for the field's response in a reduced basis): 23 min on 16 vCPUs (Intel Xeon)."]}}